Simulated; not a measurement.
{"formula": "Ni6PtGa", "space_group": "P-6m2", "property": "magnetic ground state among collinear orders", "method": {"name": "r²SCAN", "program": "dft", "known_error": "On metals of V to Ni other than oxides and halides in our tests, it told rightly whether a magnet has a net moment or is an antiferromagnet in 82 of 96, made strong magnets' net moments 14% too large on average, and gave moments to 13 of 22 that have no magnetic order. Its competing phases and elements may have used any of our builds. Put on one zero, their energies agreed within 0.13 meV per atom in nine of ten, but about one magnetic run in fifty ended in another state."}, "notes": ["The moments are spins alone, and a site's is that within a sphere whose radius is about 0.4 of its atom's shortest bond.", "A label such as Ni1 counts that element's sites, in the structure's order.", "The values with spin–orbit coupling rest on a further run, with no atom moved and the spins started along c. All the others leave it out.", "Moments that are too large can reverse the polarisation's sign, as they do in iron.", "In our tests r²SCAN made most magnetic metals' net moments too large, a few by over half. A weak moment can be several times too large, and even a large one may not be real."], "caution": "Some of these results are doubtful; see the notes after them.", "structure": {"cell": {"a": 5.062, "c": 4.152}, "sites": [["Ni", "3j", 0.5037, 0.4963, 0], ["Ni", "3k", 0.8306, 0.1694, 0.5], ["Pt", "1a", 0, 0, 0], ["Ga", "1d", "1/3", "2/3", 0.5]], "relaxed_in": "r²SCAN", "starting_structure": "a calculated one from the Alexandria database"}, "values": {"magnetic_order": "ferromagnetic", "kind_of_order_is_decided_in_this_method": true, "net_moment_μB_per_formula_unit": 3.72, "magnetisation_T": 0.47, "site_moments_μB": {"Ni1": 0.61, "Ni2": 0.64, "Pt": 0.34}, "spin_polarisation_at_fermi_level_percent": -64, "with_spin_orbit": {"sizes_of_spin_moments_μB": {"Ni": 0.58, "Pt": 0.32}, "net_spin_moment_μB_per_formula_unit": 3.43}, "without_it_on_the_same_k_points": {"sizes_of_spin_moments_μB": {"Ni": 0.59, "Pt": 0.33}, "net_spin_moment_μB_per_formula_unit": 3.52}, "list_of_orders": [{"order": "parallel spins", "energy_meV_per_magnetic_atom": 0}, {"order": "spins opposed in none of the Ni1–Ni2 pairs at 2.52 Å and 2/3 of the Ni2–Ni2 pairs at 2.57 Å (0.1 μB on Pt)", "energy_meV_per_magnetic_atom": 21}, {"order": "spins opposed in none of the Ni1–Ni2 pairs at 2.52 Å and 2/3 of the Ni2–Ni2 pairs at 2.57 Å (0.5 μB on Ni and 0.1 μB on Pt)", "energy_meV_per_magnetic_atom": 21}]}, "ground_state": {"method": "r²SCAN", "program": "dft", "energy_above_hull_meV_per_atom": 56}, "notes_on_the_results": {"notes": ["By their coarse meshes of k-points, the list's energies can be several meV off.", "The polarisation is averaged over about 0.1 eV, and is negative since it favours the minority spin.", "This is the lowest state found from 12 collinear starts. The list's distances and energies, per Ni or Pt atom, are from rougher runs with fewer k-points, on the structure relaxed from parallel spins. With the two compared states relaxed and with the full k-points, the best other state lies 20 meV per Ni or Pt atom higher. The list leaves out further states, from +25 up."]}}